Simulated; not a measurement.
{"film": "amorphous In–Ga–Zn oxide (In:Ga:Zn = 1:1:2)", "defect": "an oxygen vacancy", "series": "Oxygen vacancies in amorphous In–Ga–Zn oxide (In:Ga:Zn = 1:1:2), from site to site", "method": "Plane-wave PAW DFT in our DFT code, at the one k-point (¼, ¼, ¼) and at the film's own fixed lattice. r²SCAN found the structures, with the middle of a smooth cutoff at 330 eV in the searches and then at 540 eV. HSE06, DD-PBE0 and HISS are single points at those structures, at 510 eV. DD-PBE0 has 1/ε∞ = 0.28 of exact exchange, by the film's calculated ε∞, and HISS is a double range-separated hybrid. An even number of electrons was relaxed without spin, and then tested for a lower magnetic state in r²SCAN, but in the hybrids only at saddles with a narrow gap. \"HSE06, relaxed\" is no single point, but has each structure converged again in HSE06. At each charge DFT relaxed starting structures about the site, and for a full shell that stayed there a learned potential proposed more. The lowest form at the site was taken, which needn't be the lowest in the cell. Where hops were searched, it then settled, step by step, into any lower minimum that it reaches with its electrons kept, either over less than 0.2 eV or, if that minimum is no hop away, by a way no higher than its lowest hop. Values are for the settled form unless they say otherwise. A vacancy lies at that O site of the perfect film which is left over when all O are matched to those by the least movement, so it can move while trapped electrons stay on some of the same metals. An ionised one often settles at another site, and its main level then includes that move. Annealing, which wasn't done, would let an ionised one find lower sites and the glass close up further about it, and so raise its levels. A formation energy has the Fermi level at the conduction edge, counts O from ½O₂ and H from ½H₂ at rest, and has Kumagai and Oba's correction for a charge's images. A level (q/q′) is the Fermi level at which those charges tie. Levels are counted from the same method's conduction edge in the perfect cell, with its atoms at rest, so a negative one is in the gap and a positive one in the band. That edge is at Γ, from a 2×2×2 mesh. Electrons that spread over more than a quarter of the atoms are the band's, and give no value. Atoms' shares and charges, lengths and harmonic wavenumbers are r²SCAN's. A free energy adds the ideal gas and three modes for each atom that comes or goes, and no other change in the film's vibrations or edges. To see whether the glass itself had relaxed, each full shell's form was undone, with any missing O put back in the best of up to 25 holes. A form one hop away wasn't, and may include such a gain. It's the end of one of the lowest few hops, and others may end lower. In, Ga and Zn count as bonded to O within 2.65, 2.35 and 2.5 Å, and to H within 2.45, 2.2 and 2.25. A bond to O is broken or made if it passes that by 0.15 Å on both sides. Coordinates are in Å from the O, the vacant site, the H or the middle of two H.", "film's_making": "The film is modelled by 8 cubic, periodic and stoichiometric cells of 162 atoms, with no surface and no hydrogen of their own. A learned potential cooled each from a melt, at 30 K/ps from 1,900 to 700 K, at no pressure. Most compositions were cooled more slowly, but those like this one then tend to crystallise. r²SCAN relaxed the cells to zero pressure, though a cube keeps a shear stress of about 1 GPa, and aged them: it put a vacancy (neutral, and +2) or a proton at each O, or a hydride beside each metal atom, relaxed, undid that and relaxed again, and kept any form that was over 0.04 eV lower with no O–O or metal–metal bond. A wider search can still find lower ones. A sputtered or ALD film isn't made so, and its structure may differ.", "known_errors": "At 34 sites r²SCAN's search was repeated with twice the effort and another seed. Of their 60 forms, 49 kept their energy within 0.05 eV. Seven came out lower, by up to 0.4 eV (about 30% of r²SCAN's gap), and four higher, by up to 0.75. Forms in five compositions were relaxed again in cells eight times as large, in r²SCAN at the lower cutoff and with no new search. Some bare vacancies then gave their electrons to the band, and fell by 0.4 to 1.5 eV (30% of r²SCAN's gap or more), so the small cell can hold forms that a film wouldn't. They were all three neutral ones whose filled level lay within 0.3 eV of the conduction edge, three of 13 from there to 0.7, and seven of nine at +1 within 0.6, but none of 13 deeper forms. With electrons kept at the defect, 39 levels moved by 0.05 eV (root mean square; 4% of that gap), and 81 formation energies by 0.06, but 20 others, in which more than five atoms move over 0.5 Å, by 0.18 (15%). At the same structures, 16 r²SCAN levels differed in VASP by 0.04 eV, and 40 formation energies by 0.07 (root mean squares; 3 and 5% of the gap). From each method's conduction edge, 29 levels lay on average 0.57 eV higher in r²SCAN than in the RPA with G₀W₀'s edge, and 0.40 higher in HSE06 (19 and 14% of G₀W₀'s gap). DD-PBE0's and HISS's differed from the RPA's by 2 and 5% of it (root mean squares), though their gaps are 17% wider. Where the ionised vacancy barely stays at its site, how far it settles depends on the search. ", "lab_check": "We found no measured thermodynamic level or formation energy of this defect in an amorphous film, so those and their trends with composition are unchecked. In crystalline ZnO, each method makes the vacancy deep, with no stable +1 charge, as is observed. Its filled level's depth there was 32% (1.0 eV) less than its absorption peak's energy in HSE06, which misses our bar of 0.8 eV, and 9 to 11% less in DD-PBE0 and HISS. With no bar set, 53 neutral vacancies' filled levels in amorphous InGaZnO₄ were compared with the mean optical depths of states in two sorts of transistor, which were put down to vacancies only by comparison with DFT. On average HSE06's were 17 and 31% too shallow, DD-PBE0's 36 and 13% too deep, and HISS's within 15%. HSE06's gap of amorphous InGaZnO₄ is 21% under measured ones, and DD-PBE0's and HISS's are 8 to 9% over.", "cell": {"atoms": "In18 Ga18 Zn36 O90", "side_Å": 12.73, "film's_density_g/cm³": 5.67}, "site": "cell 4, site 107 (InZn2), an O that was chosen at random, apart from its cell's others", "that_O_in_the_perfect_film": {"its_metals_(and_how_many_O_each_has)": "Zn at 1.92 Å (4 O), Zn at 1.95 Å (4 O), In at 2.11 Å (5 O)", "Bader_charge_e": -1.24, "electron's_potential_energy_over_the_mean_at_O_eV": 0.31, "atoms_within_3.5_Å_xyz": "O 0.00 0.00 0.00; Zn 0.96 -1.65 -0.18; Zn -1.10 -0.75 1.43; In -1.47 0.10 -1.51; Zn 2.10 1.56 -0.23; O -2.47 -1.44 -0.10; O 2.39 0.21 -1.61; O -0.18 1.34 -2.77; O 2.13 -1.66 1.55; O -2.31 1.93 -1.03; O -0.18 -3.11 -1.00; O 2.49 1.44 1.76; O -0.51 -2.40 2.34; O -0.15 0.82 3.31; Zn 1.32 0.11 -3.19; In -0.69 3.11 -1.40"}, "cell's_gap_eV": {"r²SCAN": 1.33, "HSE06": 2.48, "DD-PBE0": 3.46, "HISS": 3.37, "HSE06, relaxed": 2.56}, "calculated_static_permittivity_in_the_correction": 11.5, "charges": [{"charge": "+2", "starting_structures": "28, of which 2 went to another place or bonding", "has_settled_at_another_O_site": {"its_metals_(and_how_many_O_each_has)": "Zn at 2.03 Å (4 O), Zn at 2.11 Å (4 O), In at 2.11 Å (6 O), In at 2.32 Å (6 O)", "Bader_charge_e": -1.28, "electron's_potential_energy_over_the_mean_at_O_eV": 0.26}, "from_the_chosen_site_Å": 3.28, "film's_change": {"furthest_move": "O by 2.16 Å", "move_over_0.5_Å": "5 O, 3 Zn and 2 In", "bonds_broken": "3 In–O and 4 Zn–O", "bonds_made": "2 In–O, 1 Ga–O and 5 Zn–O"}, "atoms_within_3.5_Å_xyz": "In -0.79 0.20 -1.82; O 0.10 -1.54 -1.30; O -0.68 2.00 0.42; Zn 1.14 1.91 0.92; O 2.38 0.50 0.12; In 1.99 -1.50 -0.44; O 1.07 -2.70 1.09; Zn -1.36 1.72 2.30; O -2.93 -0.42 -1.23; O 0.72 1.53 -2.77; Zn -3.10 -0.64 0.78; O -2.28 -2.33 1.00; Ga -0.69 -3.06 1.47; O -0.38 0.51 3.42", "formation_energy_eV": {"r²SCAN": 2.79, "HSE06": 2.97, "DD-PBE0": 3.84, "HISS": 3.95, "HSE06, relaxed": 3.03}, "of_which_the_images'_correction_in_r²SCAN_eV": 0.46, "formation_energy_at_the_chosen_site,_before_it_settles_eV": {"r²SCAN": 3.2, "HSE06": 3.37, "DD-PBE0": 4.21, "HISS": 4.23, "HSE06, relaxed": 3.43}}, {"charge": "+1", "starting_structures": "4, of which 2 gave electrons to the conduction band", "trapped_electrons": {"of_the_highest_filled_level": "In with 4 O has 21% (and gains 0.39 e), Zn with 4 O has 12% (and gains 0.17 e)", "closest_of_those_metals": "In–Zn at 3.11 Å, against 3.27 in the perfect film"}, "film's_change": {"furthest_move": "Zn by 0.73 Å", "move_over_0.5_Å": "2 Zn and 1 O", "bonds_broken": "2 Zn–O", "bonds_made": "3 Zn–O"}, "trapped_electrons'_Kohn–Sham_level_eV": {"r²SCAN": -0.76, "HSE06": -1.35, "DD-PBE0": -2.23, "HISS": -1.89, "HSE06, relaxed": -1.35}, "formation_energy_eV": {"r²SCAN": 3.73, "HSE06": 3.85, "DD-PBE0": 4.34, "HISS": 4.7, "HSE06, relaxed": 3.88}, "of_which_the_images'_correction_in_r²SCAN_eV": 0.13}, {"charge": "0", "starting_structures": "29, of which 4 gave electrons to the conduction band", "trapped_electrons": {"of_the_highest_filled_level": "In with 3 O has 18% (and gains 0.66 e), Zn with 3 O has 13% (and gains 0.31 e), Zn with 3 O has 8% (and gains 0.17 e)", "closest_of_those_metals": "Zn–Zn at 2.67 Å, against 2.77 in the perfect film"}, "film's_change": {"furthest_move": "Zn by 0.78 Å", "move_over_0.5_Å": "1 Zn and 1 O", "bonds_broken": "1 Zn–O", "bonds_made": "1 In–O and 2 Zn–O"}, "atoms_within_3.5_Å_xyz": "In -1.16 -0.02 -1.33; Zn 0.82 -1.63 -0.21; Zn -1.31 -1.15 1.33; O 2.26 0.19 -1.48; Zn 2.25 1.72 -0.28; O 1.89 -1.66 1.50; O -2.21 1.77 -1.00; O -0.13 1.35 -2.76; O -2.69 -1.72 0.04; O -0.08 -3.22 -0.99; O 2.52 1.48 1.74; O -2.59 0.04 2.22; In -0.65 3.07 -1.40; O -0.09 0.82 3.33; Zn 1.34 0.12 -3.19", "trapped_electrons'_Kohn–Sham_level_eV": {"r²SCAN": -0.75, "HSE06": -1.4, "DD-PBE0": -2.28, "HISS": -1.92, "HSE06, relaxed": -1.45}, "formation_energy_eV": {"r²SCAN": 3.27, "HSE06": 3.1, "DD-PBE0": 3.17, "HISS": 3.55, "HSE06, relaxed": 3.09}}], "level_(+2/0)_from_the_conduction_edge_eV": {"r²SCAN": 0.24, "HSE06": 0.06, "DD-PBE0": -0.34, "HISS": -0.2, "HSE06, relaxed": 0.03}, "stable_charge_at_the_conduction_edge,_before_any_hop": {"r²SCAN": "+2", "HSE06": "+2", "DD-PBE0": "0", "HISS": "0", "HSE06, relaxed": "+2"}, "those_methods_agree_on_it": false, "levels_with_every_charge_at_the_chosen_site_eV": {"(+2/0)": {"r²SCAN": 0.03, "HSE06": -0.14, "DD-PBE0": -0.52, "HISS": -0.34, "HSE06, relaxed": -0.17}, "(+2/+1)": {"r²SCAN": 0.52, "HSE06": 0.47, "DD-PBE0": 0.13, "HISS": 0.47, "HSE06, relaxed": 0.46}, "(+1/0)": {"r²SCAN": -0.45, "HSE06": -0.75, "DD-PBE0": -1.17, "HISS": -1.15, "HSE06, relaxed": -0.79}}, "correlation_energy_U_there,_the_second_electron's_level_less_the_first's_eV": {"r²SCAN": -0.98, "HSE06": -1.22, "DD-PBE0": -1.3, "HISS": -1.62, "HSE06, relaxed": -1.24}, "repeats": [{"method": "Exact exchange with RPA correlation in our DFT code, on r²SCAN's orbitals, with a screening cutoff of 200 eV and at the same k-point and structures. The program warns of so coarse a mesh, but in one InGaZnO₄ cell a 2×2×2 one moved a level and two barriers by under 0.01 eV (about 1% of a barrier). The gap and the edge are G₀W₀'s, on r²SCAN, with a 2×2×2 mesh and a screening cutoff of 100 eV, and the images' correction is r²SCAN's.", "cell's_gap_eV": 2.98, "level_(+2/0)_from_the_conduction_edge_eV": -0.29}], "notes": ["At charge +2, the film doesn't go back once the defect is undone, but in r²SCAN stays 0.09 eV over where it began."], "note_on_the_runs": "A run of rough relaxations has up to four, with the time of all and the steps of the longest.", "run_times": ["rough r²SCAN relaxations of a search, in our DFT code, 45 runs (161 to 162 atoms): 54 to 665 s each on 8 vCPUs (AMD EPYC).", "relaxations with a learned potential, and not DFT, 2 runs (161 atoms): 4 to 5 s each on one shared H100.", "r²SCAN relaxation and single point, in our DFT code, 5 runs (161 to 162 atoms): 216 to 515 s each on 8 vCPUs (AMD EPYC).", "single points in HSE06, DD-PBE0, HISS, with the search for lower states, in our DFT code, 5 runs (161 to 162 atoms): 41 to 116 s each on one H200.", "HSE06 relaxation and single point, in our DFT code, 5 runs (161 to 162 atoms): 25 to 53 s each on one H200.", "rough r²SCAN relaxations of a search, in our DFT code, 2 runs (161 atoms): 244 to 454 s each on 4 vCPUs (Intel Xeon).", "the molecule O₂ in each method, in our DFT code (2 atoms): 54 s on one H200.", "r²SCAN force constants by finite differences, in our DFT code (162 atoms): 214 s on 8 vCPUs (AMD EPYC).", "single point with r²SCAN, then GW, in our DFT code (162 atoms): 38 s on one H200.", "single point with r²SCAN, then the RPA, in our DFT code, 2 runs (161 atoms): 77 to 89 s each on one H200.", "rough r²SCAN relaxations of a search, in our DFT code (162 atoms): 8 s on one H200.", "r²SCAN relaxation and single point, in our DFT code (162 atoms): 12 s on one H200.", "single points in r²SCAN, HSE06, DD-PBE0, HISS, with the search for lower states, in our DFT code (162 atoms): 126 s on one H200.", "single points in HSE06, with the search for lower states, in our DFT code (162 atoms): 39 s on one H200."]}